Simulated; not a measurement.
{"formula": "AlSiP", "space_group": "P3m1", "property": "Pockels effect", "method": {"name": "r²SCAN perturbation theory for χ⁽²⁾, the Raman tensors, the Born charges and the vibrations at Γ, in a clamped cell at 0 K and at low optical frequency", "program": "The DFT code, with our own scripts for combining those by Veithen, Gonze and Ghosez's formula", "known_error": "In our tests on three crystals whose gaps in r²SCAN are under 1.5 eV, CdSe's r was 0.9 times the measured one, GaAs's 1.4 times, and CuCl's had the wrong sign."}, "notes": ["r is in Voigt's notation, with x along a and z along c. Symmetry gives the entries that aren't listed, and all change sign in the inverted crystal.", "Each largest value is over all polarisations of the light and directions of the field. The field's sense, which isn't given, is the one that makes r positive, and its parts' signs follow that.", "A field E changes the refractive index n by −n³rE/2.", "The remaining notes are on the crystal's structure and ground state.", "The gap in r²SCAN is typically 20 to 30% too narrow, by our tests."], "structure": {"cell": {"a": 3.865, "c": 9.527}, "sites": [["Al", "1a", 0, 0, 0], ["Al", "1b", "1/3", "2/3", 0.3331], ["Si", "1a", 0, 0, 0.7401], ["Si", "1c", "2/3", "1/3", 0.6586], ["P", "1b", "1/3", "2/3", 0.0863], ["P", "1c", "2/3", "1/3", 0.4181]], "relaxed_in": "r²SCAN", "starting_structure": "a calculated one from the Alexandria database"}, "values": {"largest_r_pm_per_V": 0.95, "largest_n3r_pm_per_V": 25.3, "largest_n3r_over_the_permittivity_along_the_field_pm_per_V": 2.4, "of_the_largest_r": {"light_polarised": "along c", "field": "along c", "electrons_part_pm_per_V": 1.73, "ions_part_pm_per_V": -0.79, "clamped_permittivity_along_the_field": 10.5, "vibrations_that_give_most": [{"frequency_cm-1": 475, "part_pm_per_V": -0.45, "kinetic_energy": "69% on Si and 22% on P"}, {"frequency_cm-1": 452, "part_pm_per_V": -0.26, "kinetic_energy": "51% on Al, 38% on P and 11% on Si"}]}, "r_pm_per_V": {"r33": 0.95, "r13": -0.33, "r51": -0.27, "r22": -0.26}, "electrons_parts_pm_per_V": {"r33": 1.73, "r13": -0.43, "r51": -0.43, "r22": -0.52}, "ions_parts_pm_per_V": {"r33": -0.79, "r13": 0.1, "r51": 0.16, "r22": 0.25}, "refractive_indices_for_light_polarised": {"across c": 2.989, "along c": 2.992}}, "ground_state": {"method": "r²SCAN", "program": "dft", "energy_above_hull_meV_per_atom": 58, "magnetic_order": "none"}, "notes_on_the_results": {"notes": ["The electrons' response keeps r²SCAN's own gap, which is about 1.3 eV on its k-mesh, though a mesh can miss the band edges. The cell is clamped, as above its acoustic resonances, so the part that a piezoelectric strain adds is left out.", "The product n³r is largest for about the same light and field as r.", "The ratio of n³r to the clamped permittivity along the field is largest for about the same light and field as r."]}, "run_times": {"this_property": ["r²SCAN DFPT Raman tensors and χ⁽²⁾ with their ground state (6 atoms, 108 k-points, 400-point k-mesh for the density and further k-points of its own for the field's response): 56 s on 16 vCPUs (AMD EPYC).", "r²SCAN DFPT Γ-point phonons, permittivity and Born charges with their ground state (6 atoms, 144 k-points, 576-point k-mesh for the density and further k-points of its own for the field's response): 17 s on 16 vCPUs (AMD EPYC).", "Together these used 19 vCPU-minutes."]}}